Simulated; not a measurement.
{"step": "Rh(acac)(cod)* → Rh(CH3C(O)CHC(CH2)O)(cod)* + H*", "covered_by": "C2H5*, 7 in the cell, or 4.5 a nm²", "abbreviations": {"acac": "acetylacetonate, C5H7O2", "cod": "1,5-cyclooctadiene, C8H12"}, "face": "Rh(111)", "about": "Part of a network of reactions for the thermal atomic layer deposition of Rh on itself. The slab was cut from the crystal at rev-vdW-DF2's lattice (a = 3.811 Å), and is 6.6 Å thick, with its lowest 50% of atoms held. In rev-vdW-DF2's tests of this slab with Cl, CO and an adatom, a finer k-mesh than the energies' moved an energy of adsorption by up to 0.01 eV (0.6%), a wider cell (where the site was the same) by 0.04 eV (2.1%), and more held layers by 0.06 eV (3.0%), where the percentages are of those energies' mean size. The clean slab has no moment in rev-vdW-DF2, but r²SCAN+rVV10 has a magnetic state that is 3 meV an atom lower, which isn't used.", "method": "Plane-wave PAW DFT in our DFT code. rev-vdW-DF2 made the structures and vibrations, from starts that learned potentials proposed, and r²SCAN+rVV10, optB88-vdW and RPBE are single points on those structures. optB88-vdW is close kin to rev-vdW-DF2, so their agreement shows little. RPBE has no dispersion, so it binds large fragments too weakly, to the slab and to each other. A star marks what is adsorbed. Energies are electronic, with no zero-point energy unless they say so. PET-MAD ran with D3 dispersion. The slab is Rh100, with its lowest 50 atoms held, in a cell of 1.57 nm² by 30 Å, with a dipole correction. Its k-mesh is 2×2 shifted for structures and 3×3 for energies, which are extrapolated from a Gaussian smearing of 0.2 eV. Each energy had a search for lower electronic states. rev-vdW-DF2's also tested for a magnet, and the other methods have spin only where it found one. In a bond or a structure the slab's atoms are marked (s) and the layer's (l), and z is from the slab's highest atom under the layer alone. Atoms count as bonded within 1.22 times the sum of their covalent radii plus 0.1 Å, and hollows of different stacking aren't told apart. Wavenumbers are with the slab held still, so by the reduced mass the stretch of a bond to one of its atoms is too low, by up to about half where that atom is much the lighter. The layer is held still too, so the stretch of a heavy atom's bond to one of its light atoms can be several times too low. The layer's copies are spectators, and whatever the equation names is added to them. Every structure has that same count, which stay whole on the slab but are arranged anew, and its energy is taken against the layer alone, as its own search arranged it, which needn't be the lowest way. What is added can squeeze the spectators into the rest of a small cell, which can cost more than on a wide face at this coverage. Only a metal atom that is added, bare or in a complex, may bond to spectators, and not if one of its ligands is their like. Any other bond to one counts as another species, and so as another step. Whether such a layer would form, or last at a process's temperature, isn't tested here. Each reactant and product is at its lowest found, in a cell of its own with the whole layer. But Rh(acac)(cod)* was sought by landing the free molecule, so a lower form may lie behind a barrier. A path may pass through such a form, and the values still count from the given one.", "the_layer_alone_in_rev-vdW-DF2": {"copies_by_their_bonds": {"C to 1 Rh": 7}}, "search": "The learned potential PET-MAD began 18 scans and 40 guesses with the bonds half made, tried tops in 112 further arrangements of the spectators, and refined the lowest. DFT tried 3 of its lowest paths, and a lower one may exist. Moves between sites, of the spectators too, are taken to be faster than the step.", "known_errors": ["Against 15 barriers of small molecules on Ru, Rh, Ir and NiAl, derived from measurements (three are those of functionals that match molecular beams, one of them RPBE), the mean absolute error was 0.41 eV (46% of the mean size) in rev-vdW-DF2, 0.50 (55%) in r²SCAN+rVV10, 0.35 (39%) in optB88-vdW and 0.16 (18%) in RPBE. On average rev-vdW-DF2 put the 7 from the gas 0.56 eV (77%) too low, the 5 splittings on the surface 0.29 eV (31%) too low and the 3 recombinations 0.28 eV (22%) too high. In rev-vdW-DF2, 29 differences between them of over 0.2 eV (0.87 on average) were 58% off, and 86% had the right sign. So rev-vdW-DF2 missed our pass mark (0.2 eV and 25%, with differences under 50% off and 85% right in sign). RPBE met it. Trends between faces are barely tested. No measured case had a halogen, a precursor or a large ligand, or was on Mo or a silicide.", "In all 26 whole reactions that were checked against tabulated enthalpies (of metal halides, carbonyls and RuO₄), all four methods put the way from the gaseous precursor to the film too far uphill, by a mean 1.6 to 1.9 eV a molecule (47% to 57% of the mean size). Their spread doesn't show this error, and how it's shared among the steps is unknown.", "That check is of clean faces. Among spectators only two values were checked, water's binding among O on Ru and CO's barrier to burning among O on Rh (with 0.44 of a layer, against the measured 0.5), and the mean absolute error was 0.18 eV (20% of the mean size) in rev-vdW-DF2, 0.33 (37%) in r²SCAN+rVV10, 0.18 (21%) in optB88-vdW and 0.27 (30%) in RPBE. These are too few for a pass.", "A lower arrangement may exist. A fragment that is no step's reactant has seldom had such a start.", "Of 161 random states and tops on covered faces, a search twice as long from another seed found one lower by over 0.1 eV for 29 (18%), by 1.12 eV at most, and only a higher one for 25. It found one for 1 of the 2 that had none.", "In 14 random cases with no spin in the narrower cells, VASP's r²SCAN+rVV10 gave the saddles' heights over their two ends within 0.008 eV of this program's on average (1.0% of their mean size), and 0.04 eV at worst."], "outcome": "The top is a saddle that was converged on DFT's forces, with a negative curvature along its mode. DFT relaxations from its two sides gave the structures before and after it. Those could stop at 0.05 eV/Å, so either may be a shelf and no true minimum.", "top_above_the_reactants_eV": {"covered": {"rev-vdW-DF2": 0.96, "r²SCAN+rVV10": 0.81, "optB88-vdW": 1.12, "RPBE": 1.78, "range": "0.97 eV, 83% of their mean size (0.31 eV without RPBE)"}, "clean": {"rev-vdW-DF2": 0.44, "r²SCAN+rVV10": 0.38, "optB88-vdW": 0.55, "RPBE": 0.55}}, "top_above_the_free_molecule_eV": {"covered": {"rev-vdW-DF2": 0.19, "r²SCAN+rVV10": -0.21, "optB88-vdW": 0.05, "RPBE": 3.11, "range": "3.32 eV, 373% of their mean size (0.40 eV without RPBE)", "signs": "differ"}, "clean": {"rev-vdW-DF2": -2.24, "r²SCAN+rVV10": -2.99, "optB88-vdW": -2.2, "RPBE": 1.06}}, "rise_of_the_top_from_the_clean_face_eV": {"rev-vdW-DF2": 2.43, "r²SCAN+rVV10": 2.78, "optB88-vdW": 2.24, "RPBE": 2.05, "range": "0.73 eV, 31% of their mean size (0.54 eV without RPBE)", "signs": "agree"}, "rates": {"about": "By transition-state theory, at kT/h over the highest in free energy of the top and the two sides, with no tunnelling, diffusion or count of equivalent paths. Where two fragments meet, a constant is per site, and is to be multiplied by both coverages. The adsorbate's atoms vibrate harmonically on a rigid slab, with imaginary modes and those under 50 cm⁻¹ raised to that, which understates the entropy of what is loosely bound. They leave out the layer's own vibrations and the entropy of its arrangements. The products apart have no energy here, so no rise to them is counted.", "°C": [200, 300, 400], "forward": {"rev-vdW-DF2_zero_point_change_to_the_top_eV": -0.15, "rev-vdW-DF2_prefactor_over_the_top_at_300_°C_per_s": "1.6e+12", "log10_rate_constant_per_s": {"rev-vdW-DF2": [3.5, 5.1, 6.2], "r²SCAN+rVV10": [5.1, 6.4, 7.3], "optB88-vdW": [1.8, 3.7, 5.0], "RPBE": [-5.2, -2.1, 0.1], "range": [10.3, 8.5, 7.2], "range_without_RPBE": [3.3, 2.7, 2.3]}}, "from_the_gas": {"about": "Of an ideal gas that is trapped at every collision, and then either leaves or takes this step, on 15 sites a nm². It assumes a free way to where the path begins, which may be a ready hole in the layer, so the real chance may be orders of magnitude lower.", "collisions_per_site_and_s_at_10_Pa": [4600.0, 4200.0, 3800.0], "log10_chance_per_collision_if_the_way_in_is_free": {"rev-vdW-DF2": [-7.1, -6.8, -6.5], "r²SCAN+rVV10": [-2.8, -3.3, -3.5], "optB88-vdW": [-5.6, -5.5, -5.5], "RPBE": [-38.2, -32.5, -28.4], "range": [35.4, 29.2, 24.9], "range_without_RPBE": [4.3, 3.5, 3.0]}}}, "in_rev-vdW-DF2": {"apart": {"Rh(acac)(cod)*": "no bond to the slab"}, "along_the_path": {"before": {"eV_against_the_top_on_the_structures_mesh": -0.8, "parting_C2–H4_Å": 1.11, "bonded": "it lies clear of the slab"}, "top": {"eV_against_the_top_on_the_structures_mesh": 0.0, "parting_C2–H4_Å": 1.59, "bonded": "C to 1 Rh; H to 1 Rh"}, "after": {"eV_against_the_top_on_the_structures_mesh": -0.35, "parting_C2–H4_Å": 2.37, "bonded": "C to 1 Rh; H to 3 Rh"}}, "at_the_top": {"bonds_to_the_slab_Å": {"C2–Rh(s)": [2.27], "H4–Rh(s)": [1.69]}, "own_bonds_Å": {"C2–C6": 1.49, "Rh1–O7": 2.05, "C6–O7": 1.29, "C6–C8": 1.41, "C8–C10": 1.4, "C10–C11": 1.51, "Rh1–O15": 2.04, "C10–O15": 1.28, "Rh1–C16": 2.1, "Rh1–C18": 2.11, "C16–C18": 1.41, "C18–C20": 1.51, "C20–C23": 1.54, "Rh1–C26": 2.12, "C23–C26": 1.52, "Rh1–C28": 2.1, "C26–C28": 1.41, "C28–C30": 1.51, "C16–C33": 1.52, "C30–C33": 1.54}, "bader_charge_e": -0.11, "bader_charges_e": {"Rh1": 0.69, "C2": -0.14, "C6": 0.75, "O7": -1.1, "C8": -0.06, "C10": 0.76, "C11": 0.02, "O15": -1.1, "C16": -0.08, "C18": -0.07, "C20": 0.06, "C23": 0.05, "C26": -0.08, "C28": -0.07, "C30": 0.05, "C33": 0.05}, "work_function_eV": {"the_layer_alone": 4.4, "with_it": 4.27}, "wavenumbers_cm-1": "901i 33 36 42 59 61 74 81 93 120 145 161 163 166 177 196 218 263 273 276 299 329 351 384 403 426 459 476 481 511 571 581 600 667 678 690 704 747 770 786 793 810 831 864 875 885 931 937 952 970 973 978 984 997 1007 1015 1060 1069 1075 1144 1161 1172 1191 1203 1218 1228 1241 1284 1288 1314 1317 1343 1354 1357 1374 1403 1418 1422 1423 1437 1439 1460 1464 1473 1499 1518 1559 2885 2886 2941 2944 2950 2952 2954 2966 2985 2994 3009 3018 3020 3030 3033 3049 3134 3151", "to_the_nearest_spectators_Å": ["H3–H(l) 1.94", "H35–H(l) 2.30", "H5–C(l) 2.37"], "structure_Å": "Rh1 0.00 0.00 5.02; C2 1.55 2.95 2.25; H3 2.58 2.59 2.29; H4 0.61 2.34 1.12; H5 1.47 4.03 2.34; C6 0.75 2.30 3.33; O7 0.93 1.04 3.51; C8 -0.09 3.14 4.08; H9 -0.11 4.19 3.79; C10 -0.89 2.80 5.18; C11 -1.78 3.85 5.80; H12 -1.48 4.87 5.52; H13 -1.79 3.75 6.89; H14 -2.82 3.69 5.45; O15 -0.98 1.64 5.73; C16 0.33 -1.77 3.94; H17 0.42 -1.47 2.88; C18 1.44 -1.51 4.77; H19 2.32 -1.05 4.30; C20 1.73 -2.20 6.09; H21 2.51 -1.62 6.61; H22 2.17 -3.21 5.92; C23 0.48 -2.29 6.99; H24 0.79 -2.35 8.04; H25 -0.07 -3.22 6.78; C26 -0.43 -1.09 6.79; H27 -0.46 -0.37 7.61; C28 -1.54 -1.11 5.92; H29 -2.35 -0.40 6.13; C30 -1.93 -2.25 5.01; H31 -2.69 -1.88 4.31; H32 -2.42 -3.06 5.59; C33 -0.73 -2.82 4.22; H34 -0.29 -3.68 4.74; H35 -1.09 -3.19 3.25; Rh(s) 1.70 2.97 -0.01; H(l) 3.92 1.43 3.08; H(l) 0.57 -4.45 2.27; C(l) 3.13 5.69 2.04"}}, "notes": ["Rh(acac)(cod)* is bound differently on the clean face (Rh to 2 Rh; C to 1 Rh (×3); O to 1 Rh (×2)), so the two faces' values are of unlike states.", "In RPBE the reactant lies above the free molecule at this structure, so barriers and rates from that state mean little there."], "run_times": ["a search for a fragment's layers with the learned potential PET-MAD (212 atoms): 8,177 s on 16 vCPUs (AMD EPYC).", "anneals by molecular dynamics, and relaxations with a learned potential, and not DFT (149 atoms): 92 s on one shared H100.", "relaxations with a learned potential, and not DFT (149 atoms): 2 s on one shared H100.", "rev-vdW-DF2 relaxation of a slab in our DFT code, 4 runs (149 atoms): 174 to 1,814 s each on 16 vCPUs (AMD EPYC, Intel Xeon).", "rev-vdW-DF2 single point on a slab in our DFT code, with a search for lower electronic states, 2 runs (149 atoms): 210 to 2,530 s each on 16 vCPUs (Intel Xeon).", "a search for a fragment's poses with the learned potential PET-MAD (135 atoms): 2,110 s on 16 vCPUs (AMD EPYC).", "a search for a step's saddles with the learned potential PET-MAD, 2 runs (135 to 184 atoms): 1,804 to 2,727 s each on 16 vCPUs (AMD EPYC, Intel Xeon).", "a search for a fragment's poses among spectators with the learned potential PET-MAD (184 atoms): 2,423 s on 16 vCPUs (Intel Xeon).", "rev-vdW-DF2 search for a saddle and its ends in our DFT code, with the learned potential PET-MAD choosing the steps (184 atoms): 3,392 s on 16 vCPUs (AMD EPYC).", "a run of our DFT code that needed more memory, 2 runs (149 to 184 atoms): 267 to 1,149 s each on 16 vCPUs (AMD EPYC, Intel Xeon).", "rev-vdW-DF2 single point on a slab in our DFT code, with a search for lower electronic states, 2 runs (149 to 184 atoms): 550 to 602 s each on 32 vCPUs (AMD EPYC).", "r²SCAN+rVV10 single point on a slab in our DFT code, with a search for lower electronic states, 2 runs (149 to 184 atoms): 781 to 1,131 s each on 16 vCPUs (Intel Xeon).", "optB88-vdW single point on a slab in our DFT code, with a search for lower electronic states, 2 runs (149 to 184 atoms): 179 to 361 s each on 16 vCPUs (AMD EPYC, Intel Xeon).", "RPBE single point on a slab in our DFT code, with a search for lower electronic states, 2 runs (149 to 184 atoms): 427 to 511 s each on 16 vCPUs (Intel Xeon).", "rev-vdW-DF2 force constants of an adsorbate by finite differences in our DFT code, 6 runs (184 atoms): 1,432 to 3,924 s each on 16 vCPUs (AMD EPYC, Intel Xeon)."]}